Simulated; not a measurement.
{"formula": "FeTaO4", "space_group": "P2/c", "property": "effective masses", "method": {"name": "r²SCAN+U without spin–orbit coupling or phonons, as the bare bands' conductivity masses, averaged over each edge's carriers at 300 K", "program": "The DFT code and BoltzTraP2 26.3.1"}, "notes": ["A carrier's mass is the harmonic mean over directions.", "The distance to the next band is the least at one k-point, among the states within 0.1 eV of the edge.", "The moments are held in their order, which a real crystal may have lost at 300 K. Another order, even of nearly the same energy, can halve or double a heavy mass.", "Values are capped at 50 mₑ. A heavier mass is only rough, and the interpolation's noise can make it far too light.", "These masses can depend strongly on the U, and with the same U two codes differed by a quarter in one of our tests. Real carriers in such a crystal may hop as small polarons, which are left out.", "The remaining notes are on the crystal's structure and ground state.", "In our tests on oxides, the gap in r²SCAN with a U missed measured ones by 0.5 eV on average, and was about as often too wide as too narrow.", "r²SCAN+U can choose the wrong magnetic order, or give one to a crystal that really has none."], "caution": "Some of these results are doubtful; see the notes after them.", "values": {"electron_mass_mₑ": 17, "electron_masses_by_direction_mₑ": {"along b": 9.4, "along c": 16, "along a": "over 50"}, "electron_density_of_states_mass_mₑ": 16, "effective_density_of_conduction_states_at_300_K_per_cm3": 1.6e+21, "distance_to_the_next_conduction_band_of_its_spin_eV": 0.0, "hole_mass_mₑ": 2.3, "hole_masses_by_direction_mₑ": {"at 20° from [10−1]": 1.6, "at 23° from the normal to the bc plane": 2.1, "along b": 5.4}, "hole_density_of_states_mass_mₑ": 4.2, "effective_density_of_valence_states_at_300_K_per_cm3": 2.1e+20, "distance_to_the_next_valence_band_of_its_spin_eV": 0.12}, "structure": {"cell": {"a": 4.654, "b": 5.629, "c": 5.013, "beta": 90.14}, "sites": [["Fe", "2e", 0, 0.165, 0.25], ["Ta", "2f", 0.5, 0.6782, 0.25], ["O", "4g", 0.2316, 0.1159, 0.9153], ["O", "4g", 0.2755, 0.3873, 0.4228]], "relaxed_in": "r²SCAN+U (U = 2.5 eV on Fe)", "starting_structure": "a calculated one from the Alexandria database"}, "ground_state": {"method": "r²SCAN+U", "program": "dft", "energy_above_hull_meV_per_atom": 0, "magnetic_order": "antiferromagnetic"}, "notes_on_the_results": {"notes": ["Electrons: 9.39 mₑ along b, 16.2 along c and 140 along a, with a harmonic mean of 17.1. Their density-of-states mass, with all bands and valleys, is 16.2 mₑ. At the edge's own wavevector, the next band of its spin lies 0.10 eV higher. Among the states within 0.1 eV of the edge, that vertical distance falls to zero.", "The magnetic cell is twice as large as the crystal's primitive cell. That folds the bands, so the next band can be the same one, brought from another wavevector."], "on_the_method": {"known_error": "We have no test on magnets or on bands as narrow as its electrons', whose masses depend strongly on the functional and the U, and whose real carriers often hop as small polarons."}}, "run_times": {"this_property": ["r²SCAN+U single point with band energies, 7 runs (24 atoms, 150 k-points, spin-polarised): from 13 s (bands at 2 k-points) to 60 s (bands at 320 k-points) on 16 vCPUs (AMD EPYC), summing to 4.8 min.", "BoltzTraP2, band interpolation and Boltzmann transport (24 atoms, 22 bands, 589 irreducible k-points): 35 s on 4 vCPUs (AMD EPYC).", "Together these used 80 vCPU-minutes."]}}